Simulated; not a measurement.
{"formula": "Co2ZnC", "space_group": "R3m", "property": "magnetic ground state among collinear orders", "method": {"name": "r²SCAN", "program": "dft", "known_error": "On metals of V to Ni other than oxides and halides in our tests, it told rightly whether a magnet has a net moment or is an antiferromagnet in 82 of 96, made strong magnets' net moments 14% too large on average, and gave moments to 13 of 22 that have no magnetic order. Its competing phases and elements may have used any of our builds. Put on one zero, their energies agreed within 0.13 meV per atom in nine of ten, but about one magnetic run in fifty ended in another state."}, "notes": ["r²SCAN puts the magnetic metals Cr, Fe and Co too low in energy beside many of their compounds, so one that has been made can seem unstable, most of all where that element is among its competing phases.", "This is the lowest state found from eight collinear starts."], "structure": {"cell": {"a": 2.802, "c": 17.902}, "sites": [["Co", "3a", 0, 0, 0], ["Co", "3a", 0, 0, 0.2249], ["Zn", "3a", 0, 0, 0.4462], ["C", "3a", 0, 0, 0.6129]], "relaxed_in": "r²SCAN", "starting_structure": "a calculated one from the Alexandria database"}, "values": {"magnetic_order": "none", "kind_of_order_is_decided_in_this_method": true, "net_moment_μB_per_formula_unit": 0.0}, "ground_state": {"method": "r²SCAN", "program": "dft", "energy_above_hull_meV_per_atom": 195}}